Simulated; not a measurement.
{"formula": "Ca3USc2P6", "space_group": "C2/m", "property": "orbital make-up of the electronic states", "method": {"name": "r²SCAN, with Löwdin's projections of the states", "program": "our DFT code", "known_error": "In our tests on 61 crystals, our DFT code and VASP agreed within 0.05 eV on a centre and 1 point on a share nine times in ten, but another choice of orbitals often changes a share by 10 to 60% of itself, and typically moves a centre by 0.1 eV, or by 0.3 for an early metal's d and 0.7 for a metal's p."}, "notes": ["Our DFT code projects the states on free atoms' orbitals, made orthogonal by Löwdin's method, and our own script averages over energy, so counts and shares are approximate.", "A shell's centre is the mean energy of the middle 80% of its filled states, over all its element's atoms, and its marks are the means around their 10% and 90% points. Its count includes its share of the bonds, so a formally empty shell has one too.", "In reality the 5f states of U are much changed by spin–orbit coupling and by correlation, which are left out, so their figures are only a rough guide.", "The shares of the highest filled and the lowest empty state are means over any states that are degenerate with them. Those within 0.3 eV can differ, since a flatter band nearby can outweigh that state.", "The rest of the states lies in shells that aren't named, such as most elements' outer s, or in no orbital, as between the atoms. Most metals' empty p shells aren't projected on, so their neighbours' counts and shares take in part of that weight.", "The empty d shell of Ca is projected on for the shares, and not for the counts.", "The d shells of Ca, U and Sc are wide enough to take in part of the neighbours' states, so their weight in the filled states can be too high.", "The remaining notes are on the crystal's structure and ground state.", "With spin–orbit coupling a gap in r²SCAN is usually too narrow, so it needn't be nearer the real one than the gap without."], "values": {"filled_shells": {"U 6d": {"electrons_per_atom": 3.1, "centre_eV": null, "lower_mark_eV": null, "upper_mark_eV": -1.2}, "U 5f": {"electrons_per_atom": 2.7, "centre_eV": -0.64, "lower_mark_eV": -1.8, "upper_mark_eV": -0.2}, "Sc 3d": {"electrons_per_atom": 1.7, "centre_eV": null, "lower_mark_eV": null, "upper_mark_eV": -0.6}, "P 3p": {"electrons_per_atom": 4.2, "centre_eV": -1.47, "lower_mark_eV": -2.9, "upper_mark_eV": -0.4}}, "shares_within_0.3_eV_of_the_valence_band_top_percent": {"P 3p": 59, "U 5f": 26, "Ca 3d": 9, "Sc 3d": 3, "U 6d": 1, "the rest": 2}, "shares_within_0.3_eV_of_the_conduction_band_bottom_percent": {"U 5f": 82, "Sc 3d": 7, "Ca 3d": 6, "U 6d": 2, "P 3p": 1, "the rest": 2}, "shares_of_the_highest_filled_state_percent": {"U 5f": 57, "P 3p": 41, "Ca 3d": 1, "the rest": 1}, "shares_of_the_lowest_empty_state_percent": {"U 5f": 74, "Sc 3d": 10, "Ca 3d": 9, "U 6d": 4, "P 3p": 1, "the rest": 2}}, "structure": {"cell": {"a": 6.801, "b": 11.773, "c": 6.976, "beta": 108.91}, "sites": [["Ca", "2a", 0, 0, 0], ["Ca", "4g", 0, 0.3317, 0], ["U", "2d", 0, 0.5, 0.5], ["Sc", "4h", 0, 0.1664, 0.5], ["P", "4i", 0.246, 0, 0.7204], ["P", "8j", 0.2378, 0.336, 0.7218]], "relaxed_in": "r²SCAN", "starting_structure": "a calculated one from the Alexandria database"}, "ground_state": {"method": "r²SCAN", "program": "our DFT code", "energy_above_hull_meV_per_atom": 32, "magnetic_order": "none"}, "notes_on_the_results": {"notes": ["Part of U 6d lies far down, among the s bands, which pull its lower mark down to −9.1 eV, and can pull its centre too, which comes out at −3.42 eV, so neither is given as a value.", "Part of Sc 3d lies far down, among the s bands, which pull its lower mark down to −6.5 eV, and can pull its centre too, which comes out at −1.65 eV, so neither is given as a value.", "Energies are from the valence-band top, and states are counted down to −12 eV, or −17 for U 6d, Sc 3d and P 3p. A shell may have gaps between its marks, so its centre is a mean and needn't be a level. Weight in a distant band can pull a mark far out, and the centre too.", "The remaining notes are on the crystal's structure and ground state.", "At its size, the gap in r²SCAN is typically 20 to 40% too narrow, by our tests, and can be under half the real one."]}, "run_times": {"this_property": ["Our DFT code, r²SCAN single point with density of states, 2 runs (12 atoms, 5×5×5 k-mesh, 900-point k-mesh for the density of states): 31 to 32 s each on 16 vCPUs (AMD EPYC).", "Of these, the runs added for the analysis of the shells (methods run: r²SCAN) used 8.5 vCPU-minutes.", "Of these, the runs added for the analysis of the band edges (methods run: r²SCAN) used 8.3 vCPU-minutes.", "A calculation may also rest on runs that weren't added for it."]}}